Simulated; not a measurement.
{"formula": "Ag2HgSnF8", "space_group": "P2/m", "property": "refractive index and optical absorption", "method": {"name": "r²SCAN by independent particles, moved to HSE06's gap, without excitons, local fields, phonons or spin–orbit coupling", "program": "dft", "known_error": "In our tests on 54 crystals with direct gaps over 1.2 eV, it missed the refractive index measured below the gap by 3% on average, while Abbe numbers were about a quarter too high, and absorption near the edge was often only half the measured."}, "notes": ["The onsets share the error of HSE06's gap. In our tests on 80 compounds of Cu or Ag, HSE06 missed the measured gap by 0.35 eV on average, and was usually too narrow.", "The remaining notes are on the crystal's structure and ground state.", "r²SCAN puts Cu's and Ag's filled d levels too high, so such a compound's gap is typically 1 to 2 eV too narrow, and can close."], "caution": "Some of these results are doubtful; see the notes after them.", "values": {"refractive_index_at_long_wavelengths": 1.61, "electronic_permittivity": 2.59, "refractive_index_at_589_nm": 1.64, "refractive_index_at_589_nm_by_polarisation": {"at 43° from a": 1.58, "along b": 1.63, "at 46° from c": 1.71}, "birefringence_at_long_wavelengths": 0.107, "birefringence_at_589_nm": 0.133, "abbe_number": null, "onset_of_direct_absorption_at_1_per_μm_eV": 3.05, "onset_above_band_gap_eV": 0.4, "onset_of_direct_absorption_at_10_per_μm_eV": 4.87, "direct_absorption_at_589_nm_per_μm": 0, "efficiency_of_an_ideal_solar_cell_0.5_μm_thick_by_direct_absorption_percent": 4.4}, "structure": {"cell": {"a": 4.941, "b": 7.449, "c": 5.289, "beta": 93.52}, "sites": [["Ag", "2i", 0, 0.2542, 0], ["Hg", "1g", 0.5, 0, 0.5], ["Sn", "1h", 0.5, 0.5, 0.5], ["F", "2m", 0.1767, 0, 0.2449], ["F", "2n", 0.1667, 0.5, 0.2753], ["F", "4o", 0.3588, 0.3043, 0.7103]], "relaxed_in": "r²SCAN", "starting_structure": "a calculated one from the Alexandria database"}, "ground_state": {"method": "r²SCAN", "program": "dft", "energy_above_hull_meV_per_atom": 23, "magnetic_order": "none"}, "notes_on_the_results": {"notes": ["Every transition is moved up by 1.49 eV, which makes the least direct gap 2.65 eV, as in HSE06. That is also its band gap.", "The transition across r²SCAN's least direct gap, at Γ, is forbidden or nearly so: its Kane energy 2|p|²/m is under 0.01 eV. No transition at that point up to 3.0 eV higher has a mean Kane energy of 1 eV.", "Direct absorption that is under 1 per μm, but can still matter in a thick piece, begins at the least direct gap of 2.65 eV.", "Some polarisation reaches 1 per μm at 3.01 eV, and at 3.30 eV all of them do, a spread of 0.29 eV. The first polarisation lies at 43° from c and the last at 41° from a, 88° apart.", "Up to 10 eV, the mean ε₂, smoothed by 0.1 eV, has peaks of 0.66 at 4.6 eV and 1.5 at 9.2 eV.", "The mean index rises by 0.0340 from 656 to 486 nm, for an Abbe number of 18.9, which doesn't count, since the crystal absorbs at or near those wavelengths.", "Sunlight (AM1.5G) offers 4.5 mA/cm² above the band gap of 2.65 eV, of which a film 500 nm thick on a mirror, with no reflection at its front, absorbs 2.1. With only the radiative loss of a perfect absorber with that gap, a film's efficiency would be 4.4%. That is as uncertain as the absorption near the edge.", "The shift exceeds the gap that it corrects, so the strength of the absorption near the edge is uncertain. If p, d or f levels of Hg form a band edge, spin–orbit coupling mixes them, which can brighten a weak or forbidden transition, though not one that parity forbids, and can shrink the spread between polarisations."]}, "run_times": {"this_property": ["HSE06 single point with band energies (12 atoms, 84 k-points, bands at 6 k-points): 24 s on 16 vCPUs (AMD EPYC).", "r²SCAN single point with independent-particle optics (12 atoms, 90 k-points, 45-point k-mesh for the optics, 105 bands, k·p interpolation between the k-points): 52 s on 4 vCPUs (AMD EPYC).", "r²SCAN single point with independent-particle optics (12 atoms, 90 k-points, 1 k-point for the optics, 17 empty bands): 22 s on 4 vCPUs (Intel Xeon).", "Together these used 11 vCPU-minutes."]}}